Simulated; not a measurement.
{"formula": "HfS3", "space_group": "P2_1/m", "property": "Bader charges", "method": {"name": "r²SCAN+rVV10, with Bader's analysis of the density", "program": "our DFT code", "known_error": "In our tests on over 100 crystals, our DFT code's and VASP's mean charges of an element differed by 0.01 e in the median, and by about 0.3 e at most, in perchlorates, where our DFT code's match a calculation with all the electrons."}, "notes": ["Sites are numbered by element in the order of the structure's list, and are given only where an element's atoms differ by 0.05 e or more.", "A Bader charge is not an oxidation state: in a salt it's usually smaller, and in an alloy it also counts how the atoms share the space.", "Our own script averages the atoms' charges, and gives any maximum of the density on a bond between two like atoms of a non-metal or metalloid to those atoms.", "The values leave out spin–orbit coupling.", "The remaining notes are on the crystal's structure and ground state.", "The gap in r²SCAN+rVV10 is typically 20 to 30% too narrow, by our tests."], "values": {"mean_charges_e": {"Hf": 2.18, "S": -0.73}, "charges_of_unlike_sites_e": {"S1": -0.52, "S2": -0.51, "S3": -1.15}, "mean_basin_volumes_Å3": {"Hf": 11.8, "S": 23.3}}, "structure": {"cell": {"a": 5.104, "b": 3.596, "c": 8.987, "beta": 97.43}, "sites": [["Hf", "2e", 0.2149, 0.25, 0.3453], ["S", "2e", 0.0302, 0.25, 0.8277], ["S", "2e", 0.6233, 0.25, 0.8301], ["S", "2e", 0.7377, 0.25, 0.4466]], "relaxed_in": "r²SCAN+rVV10", "starting_structure": "a calculated one from the Materials Project"}, "ground_state": {"method": "r²SCAN+rVV10", "program": "our DFT code", "energy_above_hull_meV_per_atom": 0, "magnetic_order": "none"}, "run_times": {"this_property": ["Our DFT code, r²SCAN+rVV10 single point with Bader charges (8 atoms, 252 k-points): 37 s on 4 vCPUs (Intel Xeon)."]}}